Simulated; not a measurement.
{"material": "amorphous SiO₂/largely crystalline HfO₂ with an oxide layer of 75% Ta and 25% Ca", "family": "dipole layers between amorphous silica and largely crystalline hafnia", "design": {"dopant": "Ca", "codopant": "Ta", "share": 75}, "added_cations_1e14_per_cm2": {"Ca": 1.81, "Ta": 5.44}, "method": "Learned potentials made this structure. NEP89 quenched the two films, and PET-MAD relaxed them, and then, with every mass set to 25 u, melted the middle of the stack at 5000 K, held it at 3200 K for 4.5 ps, cooled it to 1400 K in 9 ps and then to 100 K, and relaxed it. r²SCAN at 500 eV (PAW, Γ point, dipole correction) then relaxed it for up to 12 steps, towards 0.12 eV/Å. Atoms tagged 0 stayed where the potentials put them, and those tagged 2 moved as one body. The undoped stacks' and crystalline oxides' values were calculated beforehand in the DFT code, with the same PAW files. A threshold shift is the vacuum step of a blank, which is the same stack with a layer of HfO₂, less this stack's.", "check_against_measurements": "This method missed its check: for six elements, differences between mean shifts were 0.32 V off, where 0.25 was allowed and predicting no change gives 0.44. That supports a large change's direction, and not its size. The other quantities are unchecked. No measured shift was compared for Ca.", "limits": "There is no silicon channel, gate metal or fixed charge, and the layer was put at the interface by hand. The potentials have no explicit long-range electrostatics. PET-MAD's energies favour large dipoles more than r²SCAN's do, so it probably exaggerates differences between layers. The slab's free faces can set its gap. The melt's height is fixed by an assumed volume for each oxide, which the added thickness mostly repeats.", "note": "This is one small glass. Its step scatters from glass to glass by 0.6 to 1.2 V, depending on the layer, so only the mean of many is a prediction. A state's shares are as the DFT code divides it among the atoms, and another division would give other shares.", "zero_of_the_shifts": "The blank only adds HfO₂ to HfO₂, which should shift nothing, yet its vacuum step lies 0.26 ± 0.05 V from that of the stack with no layer, for an unknown cause. So the zero of these shifts is unsure by about that much, and those from the blank were mostly more negative than the measured ones.", "threshold_shift_of_all_cells_V": {"mean": -0.268, "standard_error": 0.07, "cells": 128, "mean_from_the_stack_with_no_layer": -0.003}, "r2SCAN": {"vacuum_step_hafnia_less_silica_eV": -0.79, "slab_gap_eV": 3.942, "highest_filled_state_shares": {"O": 0.96, "Si": 0.0, "Hf": 0.02, "Ta": 0.02, "Ca": 0.0}, "lowest_empty_state_shares": {"O": 0.37, "Si": 0.0, "Hf": 0.06, "Ta": 0.55, "Ca": 0.02}, "threshold_shift_V": -1.071, "largest_force_left_eV_per_angstrom": 1.697, "dopants": {"Ca": {"effective_coordination_number": 6.12, "oxygen_bond_angstrom": 2.481, "share_of_its_oxygens_on_Si": 0.07, "share_of_its_oxygens_on_Hf": 0.57}, "Ta": {"effective_coordination_number": 5.08, "oxygen_bond_angstrom": 1.944, "share_of_its_oxygens_on_Si": 0.15, "share_of_its_oxygens_on_Hf": 0.58}}, "Si_O_Si_bridges": 46, "oxygens_on_one_Si": 4, "O_O_bonds": 0}, "structure_from_the_learned_potentials": {"cell_angstrom": [10.5, 10.5, 29.0], "elements": "O O O O Si O Si O O O O O Si O O Si Si Si O Si Si O O O Si O Si O O Si O O O Si O O O O O Si Si O O Si O O O O O Si Si O O O O O O Si Si O Si O O O Si Si O O Si O O Si O Hf Hf O O O O O O O O O O O O Hf O O Hf Hf O O O Hf Hf O O Hf O Hf Hf O Hf Hf Hf Hf O O Hf O Hf O O O O O O O O O O Hf O O O O Hf Hf Hf Hf O O O O Hf O Hf O O Hf O O O O Ta Ta O O Ca Ta Ca O Ta Ta O O O Ta O O O O O O O O O", "tags": "0100111100100001010001101111000100100000111011001000101111110001101011012121122222111221122212221112111211211122221211112111212221121222222121111111111111111111111111111", "positions_angstrom": [[7.958, 3.794, 7.419], [6.592, 8.892, 9.583], [5.118, 6.359, 5.119], [9.864, 5.05, 5.868], [2.901, 9.604, 9.425], [0.906, 2.81, 9.621], [3.223, 4.279, 10.684], [6.274, 8.74, 17.672], [9.252, 0.925, 7.57], [0.346, 1.408, 5.437], [4.733, 4.428, 11.236], [6.62, 9.999, 7.433], [1.799, 3.466, 8.381], [5.679, 4.941, 7.208], [5.818, 0.955, 5.26], [10.103, 7.626, 11.89], [1.825, 1.175, 6.115], [7.378, 8.845, 12.54], [1.164, 7.209, 6.326], [4.845, 2.131, 5.811], [5.746, 4.946, 5.575], [6.436, 3.675, 9.458], [6.376, 2.218, 11.529], [1.703, 10.051, 6.12], [1.583, 1.859, 10.795], [6.856, 7.347, 12.14], [7.804, 6.224, 11.429], [7.301, 4.698, 11.696], [5.318, 7.782, 7.448], [0.31, 5.913, 6.9], [3.46, 8.271, 5.774], [2.681, 2.919, 11.413], [8.858, 8.914, 8.599], [5.643, 9.071, 8.382], [2.955, 8.44, 10.586], [2.117, 8.838, 8.199], [7.311, 4.863, 5.11], [4.976, 3.59, 5.059], [1.847, 2.175, 7.403], [2.095, 8.552, 6.601], [9.201, 7.429, 9.141], [10.324, 10.486, 14.059], [7.95, 0.847, 9.77], [9.296, 1.217, 5.941], [9.252, 6.247, 12.214], [3.192, 3.944, 9.078], [4.357, 10.012, 8.7], [9.771, 6.56, 7.925], [8.034, 6.537, 9.859], [6.4, 3.652, 7.892], [5.002, 7.804, 5.848], [8.697, 2.614, 5.365], [10.324, 7.688, 10.276], [8.28, 0.032, 5.391], [0.614, 1.524, 12.044], [8.61, 1.298, 12.385], [2.452, 5.707, 10.927], [8.22, 10.379, 8.506], [7.437, 0.993, 11.324], [1.135, 7.589, 12.391], [6.719, 10.214, 5.796], [3.318, 1.574, 5.537], [5.481, 2.404, 7.321], [9.695, 2.528, 14.366], [10.004, 1.357, 13.258], [8.514, 4.124, 5.922], [2.219, 0.473, 10.091], [6.064, 8.851, 5.171], [6.162, 3.732, 11.02], [6.741, 10.128, 11.78], [1.253, 4.799, 7.632], [2.541, 7.222, 11.599], [6.317, 2.432, 22.118], [9.62, 9.349, 19.527], [7.782, 2.429, 23.51], [7.955, 2.782, 16.936], [7.832, 3.997, 19.922], [1.064, 5.932, 22.121], [1.064, 9.436, 22.117], [1.067, 2.435, 22.127], [9.04, 9.445, 21.92], [3.828, 7.686, 23.876], [5.096, 0.535, 20.277], [2.464, 1.058, 20.307], [9.627, 4.824, 15.714], [6.634, 4.177, 23.94], [3.791, 9.446, 21.921], [2.43, 8.165, 17.608], [0.311, 0.971, 16.551], [3.826, 4.184, 23.887], [5.204, 7.68, 22.411], [7.787, 5.929, 23.509], [7.822, 6.785, 16.205], [1.389, 7.684, 23.93], [9.042, 2.433, 21.928], [5.198, 0.682, 22.41], [4.206, 6.087, 19.662], [9.315, 6.002, 18.456], [4.03, 2.872, 16.279], [10.448, 0.685, 22.412], [9.817, 2.216, 18.388], [6.005, 6.909, 17.043], [4.165, 2.291, 19.766], [6.64, 7.68, 23.936], [2.832, 9.626, 20.075], [6.315, 9.366, 19.476], [7.787, 9.433, 23.506], [0.845, 5.926, 19.322], [9.602, 8.849, 17.523], [8.392, 0.079, 15.976], [2.536, 5.932, 23.506], [6.314, 9.431, 22.121], [2.535, 2.433, 23.515], [9.074, 4.184, 23.884], [2.634, 2.445, 18.376], [1.382, 0.682, 23.939], [5.8, 2.39, 18.386], [1.017, 6.691, 17.382], [10.355, 7.524, 20.313], [1.466, 2.981, 15.704], [9.074, 0.681, 23.885], [7.848, 0.253, 19.349], [0.36, 4.171, 20.333], [7.985, 5.981, 19.935], [6.631, 0.682, 23.936], [6.694, 2.205, 14.708], [3.824, 0.685, 23.883], [1.386, 4.186, 23.941], [10.452, 7.685, 22.408], [7.881, 2.3, 18.947], [2.544, 4.192, 16.898], [10.45, 4.181, 22.416], [7.841, 8.114, 19.904], [9.041, 5.935, 21.924], [9.078, 7.686, 23.877], [3.794, 5.93, 21.924], [2.535, 9.436, 23.505], [3.791, 2.437, 21.929], [5.199, 4.178, 22.415], [2.463, 7.372, 19.706], [6.315, 5.928, 22.124], [0.884, 2.321, 19.645], [5.693, 4.923, 13.856], [4.987, 7.942, 20.333], [6.893, 9.235, 14.04], [5.448, 0.552, 16.261], [5.899, 2.909, 16.493], [4.374, 6.096, 14.225], [0.633, 4.093, 17.706], [9.017, 8.787, 12.303], [7.897, 4.186, 14.194], [9.617, 6.554, 16.502], [2.786, 0.879, 16.596], [2.668, 4.977, 18.882], [10.298, 9.715, 15.879], [10.214, 2.883, 16.444], [4.784, 4.142, 20.315], [10.37, 0.669, 20.332], [3.666, 7.061, 12.733], [6.831, 0.322, 15.118], [3.044, 5.386, 15.334], [4.015, 6.849, 17.682], [5.123, 7.388, 15.267], [1.178, 9.376, 18.937], [1.721, 9.324, 16.109], [10.108, 7.844, 15.193], [3.649, 9.689, 18.286], [6.221, 6.072, 18.953], [5.992, 4.717, 16.52]]}, "structure_after_r2SCAN": {"cell_angstrom": [10.5, 10.5, 29.0], "elements": "O O O O Si O Si O O O O O Si O O Si Si Si O Si Si O O O Si O Si O O Si O O O Si O O O O O Si Si O O Si O O O O O Si Si O O O O O O Si Si O Si O O O Si Si O O Si O O Si O Hf Hf O O O O O O O O O O O O Hf O O Hf Hf O O O Hf Hf O O Hf O Hf Hf O Hf Hf Hf Hf O O Hf O Hf O O O O O O O O O O Hf O O O O Hf Hf Hf Hf O O O O Hf O Hf O O Hf O O O O Ta Ta O O Ca Ta Ca O Ta Ta O O O Ta O O O O O O O O O", "tags": "0100111100100001010001101111000100100000111011001000101111110001101011012121122222111221122212221112111211211122221211112111212221121222222121111111111111111111111111111", "positions_angstrom": [[7.958, 3.794, 7.419], [6.734, 9.203, 9.523], [5.118, 6.359, 5.119], [9.864, 5.05, 5.868], [2.937, 9.562, 9.415], [0.996, 2.815, 9.665], [3.442, 4.205, 10.595], [7.208, 8.753, 17.13], [9.252, 0.925, 7.57], [0.346, 1.408, 5.437], [4.935, 4.364, 11.219], [6.62, 9.999, 7.433], [1.799, 3.466, 8.381], [5.679, 4.941, 7.208], [5.818, 0.955, 5.26], [10.435, 7.52, 11.832], [1.825, 1.175, 6.115], [7.83, 8.796, 12.707], [1.164, 7.209, 6.326], [4.845, 2.131, 5.811], [5.746, 4.946, 5.575], [6.476, 3.551, 9.445], [6.597, 2.17, 11.579], [1.703, 10.051, 6.12], [1.755, 1.83, 10.759], [7.21, 7.312, 12.313], [8.053, 6.18, 11.464], [7.584, 4.648, 11.502], [5.318, 7.782, 7.448], [0.31, 5.913, 6.9], [3.46, 8.271, 5.774], [2.937, 2.826, 11.299], [8.858, 8.914, 8.599], [5.643, 9.071, 8.382], [3.141, 8.378, 10.51], [2.117, 8.838, 8.199], [7.311, 4.863, 5.11], [4.976, 3.59, 5.059], [1.847, 2.175, 7.403], [2.095, 8.552, 6.601], [9.321, 7.477, 9.151], [10.71, 10.407, 14.008], [8.177, 0.828, 9.908], [9.296, 1.217, 5.941], [9.559, 6.147, 12.146], [3.265, 3.906, 8.989], [4.357, 10.012, 8.7], [9.771, 6.56, 7.925], [8.155, 6.663, 9.929], [6.4, 3.652, 7.892], [5.002, 7.804, 5.848], [8.697, 2.614, 5.365], [10.54, 7.673, 10.204], [8.28, 0.032, 5.391], [0.907, 1.492, 12.061], [8.917, 1.363, 12.456], [2.705, 5.641, 10.844], [8.098, 10.299, 8.657], [7.708, 0.972, 11.476], [1.458, 7.451, 12.32], [6.719, 10.214, 5.796], [3.318, 1.574, 5.537], [5.481, 2.404, 7.321], [10.241, 2.502, 14.386], [10.342, 1.306, 13.279], [8.514, 4.124, 5.922], [2.267, 0.42, 10.047], [6.064, 8.851, 5.171], [6.385, 3.667, 11.029], [7.134, 10.04, 11.949], [1.253, 4.799, 7.632], [2.864, 7.128, 11.534], [7.215, 2.377, 21.921], [10.421, 9.303, 19.369], [8.68, 2.375, 23.313], [8.82, 2.84, 16.873], [8.735, 4.01, 19.804], [1.962, 5.878, 21.924], [1.962, 9.382, 21.92], [1.965, 2.381, 21.93], [9.938, 9.391, 21.723], [4.726, 7.631, 23.68], [5.968, 0.477, 20.066], [3.317, 0.979, 20.132], [10.566, 4.777, 15.657], [7.532, 4.123, 23.743], [4.689, 9.392, 21.724], [3.277, 8.072, 17.43], [1.222, 0.919, 16.326], [4.724, 4.129, 23.69], [6.102, 7.626, 22.214], [8.684, 5.874, 23.312], [8.694, 6.62, 15.883], [2.287, 7.63, 23.733], [9.94, 2.378, 21.731], [6.096, 0.628, 22.213], [5.102, 6.024, 19.466], [10.196, 5.947, 18.288], [4.858, 2.95, 16.192], [11.346, 0.631, 22.215], [10.666, 2.045, 18.222], [6.861, 6.73, 16.738], [5.021, 2.24, 19.61], [7.537, 7.626, 23.739], [3.64, 9.536, 19.924], [7.054, 9.339, 19.089], [8.684, 9.379, 23.31], [1.722, 5.842, 19.164], [10.483, 8.615, 17.375], [9.252, -0.031, 16.306], [3.434, 5.878, 23.31], [7.212, 9.377, 21.924], [3.433, 2.379, 23.318], [9.972, 4.13, 23.687], [3.491, 2.394, 18.222], [2.28, 0.628, 23.742], [6.715, 2.452, 18.38], [1.953, 6.511, 17.188], [11.173, 7.479, 20.116], [2.253, 3.001, 15.526], [9.971, 0.627, 23.688], [8.61, 0.182, 19.12], [1.239, 4.103, 20.164], [8.863, 5.983, 19.743], [7.529, 0.628, 23.739], [7.396, 1.733, 14.944], [4.722, 0.631, 23.686], [2.284, 4.132, 23.744], [11.349, 7.631, 22.211], [8.778, 2.301, 18.855], [3.317, 4.198, 16.736], [11.348, 4.127, 22.219], [8.617, 8.128, 19.586], [9.939, 5.88, 21.727], [9.976, 7.632, 23.68], [4.692, 5.876, 21.727], [3.433, 9.382, 23.308], [4.689, 2.383, 21.732], [6.096, 4.124, 22.218], [3.32, 7.3, 19.526], [7.213, 5.874, 21.928], [1.756, 2.267, 19.442], [6.257, 4.751, 13.611], [5.905, 7.881, 20.115], [7.596, 9.155, 14.266], [6.129, 0.584, 16.692], [6.702, 2.722, 16.45], [5.034, 6.044, 13.96], [1.47, 3.945, 17.659], [9.423, 8.698, 12.329], [8.546, 4.399, 14.495], [10.496, 6.539, 16.354], [3.64, 0.87, 16.42], [3.549, 4.926, 18.726], [11.113, 9.647, 15.784], [11.028, 2.802, 16.328], [5.662, 4.114, 20.136], [11.223, 0.588, 20.144], [4.095, 7.011, 12.558], [7.58, -0.095, 15.688], [3.783, 5.349, 15.112], [4.911, 6.779, 17.482], [5.879, 7.261, 15.041], [2.034, 9.312, 18.732], [2.552, 9.262, 15.972], [10.997, 7.795, 15.029], [4.581, 9.479, 18.198], [7.12, 6.05, 18.68], [6.944, 4.597, 16.213]]}, "run_times": ["melt and quench of 2 cells with the learned potential PET-MAD, 64 runs (169 atoms): 2,121 to 4,996 s each on 4 vCPUs (AMD EPYC, Intel Xeon).", "r²SCAN relaxation, 128 runs (169 atoms): 104 to 1,045 s each on 16 vCPUs (AMD EPYC, Intel Xeon).", "HSE06 single point, 4 runs (169 atoms): 406 to 755 s each on 16 vCPUs (AMD EPYC)."]}